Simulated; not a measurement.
{"material": "amorphous Hf₄₃Ta₃₀Lu₂₇ oxide", "nominal_atomic_percent": {"Hf": 14.26, "Lu": 8.96, "O": 66.83, "Ta": 9.95}, "how_its_cells_were_made": "The learned potential PET-MAD-S 1.6 cooled 6 melts of about 99 atoms (starting temperature 4400 to 4500 K) at 96 to 99 K/ps, with its pressure corrected to DFT's, to 45% of their starting temperature, and then to 300 K in a few ps. VASP, in r²SCAN+rVV10 without spin, then relaxed each glass's atoms and volume at 0 K. Springs kept the hot anions from pairing. So fast a quench leaves more disorder than a real glass has, and the composition may really crystallise or unmix.", "cell": "Number 3 of 6. One cell's values scatter about the glass's.", "atoms_in_the_cell": {"Hf": 14, "Lu": 8, "O": 65, "Ta": 10}, "structure": {"method": "A learned potential's quench, last relaxed in r²SCAN+rVV10 by our DFT code.", "cubic_cell_side_angstrom": 10.904, "positions_angstrom": {"Hf": [[3.58, 2.28, 1.52], [3.37, 9.16, 9.04], [1.18, 3.54, 4.4], [5.38, 7.94, 3.69], [1.43, 6.44, 6.74], [6.52, 0.11, 5.58], [4.47, 2.85, 4.47], [5.58, 8.2, 7.09], [0.25, 9.04, 8.13], [6.3, 5.76, 9.51], [2.6, 9.44, 1.41], [0.04, 2.98, 1.29], [8.29, 10.65, 8.32], [1.18, 0.6, 10.1]], "Lu": [[7.3, 5.5, 4.95], [0.57, 6.51, 2.91], [2.91, 1.29, 7.13], [8.51, 3.12, 9.99], [3.4, 10.41, 4.27], [7.49, 2.75, 2.59], [6.22, 8.85, 0.16], [9.53, 10.25, 0.4]], "O": [[7.45, 4.98, 2.7], [1.78, 10.5, 8.27], [0.98, 5.52, 4.94], [0.75, 9.83, 0.43], [9.23, 9.18, 7.27], [8.49, 5.25, 9.45], [2.97, 10.56, 10.55], [10.07, 7.57, 9.06], [2.02, 7.15, 1.51], [3.54, 8.58, 3.23], [1.42, 9.88, 3.18], [3.25, 4.38, 1.27], [10.24, 10.64, 9.13], [6.03, 9.4, 2.36], [5.29, 9.53, 5.04], [5.27, 8.44, 9.13], [2.86, 3.34, 5.81], [0.15, 2.01, 3.21], [0.4, 8.12, 6.31], [7.25, 7.13, 8.17], [6.72, 9.89, 7.26], [6.41, 3.77, 9.73], [6.93, 6.81, 0.28], [10.75, 2.96, 5.83], [10.32, 10.44, 5.41], [10.28, 8.0, 3.84], [1.83, 0.74, 5.19], [8.83, 6.86, 6.02], [3.26, 6.24, 6.03], [8.97, 3.32, 1.15], [5.35, 4.31, 5.49], [1.79, 2.02, 0.62], [3.97, 8.34, 0.4], [7.03, 0.93, 3.83], [2.81, 2.81, 3.38], [5.84, 7.0, 5.45], [1.58, 2.19, 8.62], [2.22, 4.81, 7.94], [7.29, 1.45, 9.14], [1.88, 7.81, 8.53], [8.12, 4.55, 6.88], [7.69, 0.66, 1.35], [5.13, 5.9, 7.84], [9.69, 10.63, 2.75], [4.68, 1.14, 5.48], [4.51, 5.9, 10.36], [8.02, 1.27, 6.6], [4.84, 1.86, 0.01], [4.41, 3.07, 7.96], [10.72, 5.38, 7.58], [9.78, 6.32, 1.64], [4.94, 6.39, 2.42], [0.63, 4.39, 2.63], [4.52, 0.53, 8.45], [3.51, 0.32, 2.28], [8.21, 3.3, 4.59], [9.79, 2.89, 8.25], [0.25, 4.09, 10.35], [7.92, 9.64, 4.7], [7.79, 9.8, 9.97], [5.33, 2.8, 2.69], [10.3, 1.39, 0.08], [7.47, 7.32, 3.56], [3.81, 9.05, 7.08], [8.27, 8.76, 1.5]], "Ta": [[0.58, 3.81, 8.59], [8.02, 6.61, 1.88], [7.73, 10.31, 2.72], [9.01, 6.42, 8.06], [9.45, 8.59, 5.34], [3.66, 6.18, 1.08], [5.45, 2.0, 9.21], [8.93, 2.96, 6.3], [4.0, 4.76, 6.91], [0.31, 0.21, 3.95]]}}, "density": {"method": "The volume that VASP's r²SCAN+rVV10 gave after the learned potential's quench.", "known_error": "It was 4% from the measured density (root mean square) in 45 oxide glasses and dense films.", "g_per_cm3": 8.64}, "thermal_conductivity": {"method": "Calculated by the harmonic theory of Allen and Feldman, in r²SCAN+rVV10 without spin, by our plane-wave PAW DFT code. That relaxed the cell's atoms again at its volume, to 0.003 eV/Å, and found its force constants by perturbation theory, at 500 eV and Γ. They were interpolated to 4×4×4 wavevectors, with the long-ranged forces of the Born charges. A mode's diffusivity sums its couplings to the others by the heat flux, and we gave that sum's delta function a Gaussian's standard deviation of 1.1 meV, which is four spacings of the lower half of the modes. The modes have Bose–Einstein statistics, and the structure is frozen at every temperature. Anharmonicity, the long free paths of sound waves, any electrons' heat and a film's interfaces are left out.", "known_error": "It usually reads low, and it failed its check on films. For about 55 bulk oxide glasses at room temperature, it gave a median 0.8 of the measured value, and 0.65 to 1.1 for eight in ten. About a quarter of those were measured as diffusivities, which we multiplied by our own heat capacities. For 19 oxide and nitride films the median was 0.8 too, but that range was 0.5 to 1.6, and it predicted the changes between one laboratory's films no better than assuming none. In–Zn and In–Ga–Zn oxides read 0.45 to 0.75, and no oxide of Hf or Zr could be checked. Other temperatures are nearly unchecked, and the cold values can be much lower still, as Si₃N₄'s was at 100 K.", "at_300_k_w_per_m_k": 0.706, "along_x_y_and_z_at_300_k_w_per_m_k": [0.727, 0.7, 0.69], "by_temperature_w_per_m_k": {"100 K": 0.367, "150 K": 0.494, "200 K": 0.588, "250 K": 0.657, "300 K": 0.706, "400 K": 0.768, "500 K": 0.803, "600 K": 0.824}}, "dielectric_response": {"method": "Perturbation theory in r²SCAN+rVV10 by our DFT code, on a shifted 2×2×2 mesh, with the ions' part from the harmonic modes at Γ. One soft mode can dominate that part in a cell.", "known_error": "These weren't themselves checked against measurements. In 356 oxide cells both constants were a median 2% above those of a method in VASP, whose static constant erred by about 25% against measured oxides. That one was 1.6 to 1.8 times too high for five of nine films with much La or Zr, and only 0.4 to 0.6 of the four highest measured constants, those of Nb₂O₅, SrTa₂O₆, LaLuO₃ and a bismuth borate.", "electronic_dielectric_constant": 4.11, "static_dielectric_constant": 16.3, "mean_born_charges_e": {"Hf": 5.03, "Lu": 3.79, "O": -2.41, "Ta": 5.6}}, "run_times": ["r²SCAN+rVV10 relaxation, perturbation theory with a field and Allen–Feldman sums in our DFT code (97 atoms): 825 s on 16 vCPUs (AMD EPYC)."]}